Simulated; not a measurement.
{"formula": "C15H17ClN2", "space_group": "P-1", "property": "band gap", "method": {"name": "HSE06, without phonons or spin–orbit coupling, but for the values that name the coupling", "program": "dft", "known_error": "In our tests on crystals of molecules or rare-gas atoms, HSE06's gap was 2 to 4.6 eV narrower than our G₀W₀'s and 3.8 narrower than one measured band gap, though 0.3 above one edge of absorption."}, "notes": ["Coordinates of k are in the reciprocal axes of the conventional cell."], "values": {"band_gap_eV": 4.42, "gap_type": "indirect, but nearly direct", "valence_top_at": "zone-boundary point k = (0.5, −0.5, 0)", "conduction_bottom_at": "zone-boundary point k = (0, 0.5, 0)", "least_direct_gap_eV": 4.43, "least_direct_gap_at": "zone-boundary point k = (0.5, −0.5, 0)", "band_gap_with_spin_orbit_eV": 4.42}, "structure": {"cell": {"a": 7.403, "b": 8.881, "c": 9.925, "alpha": 94.34, "beta": 97.01, "gamma": 104.07}, "sites": [["C", "2i", 0.005, 0.2191, 0.0828], ["C", "2i", -0.003, 0.0474, 0.716], ["C", "2i", 0.0341, 0.8001, 0.7692], ["C", "2i", 0.0488, 0.2041, 0.6942], ["C", "2i", 0.1326, 0.969, 0.7606], ["C", "2i", 0.1356, 0.6834, 0.715], ["C", "2i", 0.1551, 0.2107, 0.3245], ["C", "2i", 0.1566, 0.364, 0.0696], ["C", "2i", 0.2397, 0.2812, 0.7213], ["C", "2i", 0.3225, 0.0155, 0.4029], ["C", "2i", 0.3231, 0.4867, 0.3683], ["C", "2i", 0.3205, 0.0479, 0.7908], ["C", "2i", 0.3271, 0.3373, 0.2989], ["C", "2i", 0.3413, 0.3484, 0.1465], ["C", "2i", 0.3742, 0.2059, 0.7706], ["H", "2i", 0.0549, 0.7359, 0.3439], ["H", "2i", 0.0466, 0.1169, 0.0421], ["H", "2i", 0.059, 0.5631, 0.7214], ["H", "2i", 0.121, 0.4695, 0.11], ["H", "2i", 0.1318, 0.234, 0.4308], ["H", "2i", 0.1518, 0.6964, 0.6084], ["H", "2i", 0.1691, 0.3732, 0.9621], ["H", "2i", 0.2752, 0.7028, 0.7739], ["H", "2i", 0.2815, 0.016, 0.5058], ["H", "2i", 0.2833, 0.4024, 0.7016], ["H", "2i", 0.3409, 0.9007, 0.3712], ["H", "2i", 0.3738, 0.2418, 0.105], ["H", "2i", 0.426, 0.9885, 0.8269], ["H", "2i", 0.458, 0.0998, 0.4076], ["H", "2i", 0.4539, 0.3112, 0.3504], ["H", "2i", 0.4578, 0.4465, 0.1341], ["H", "2i", 0.5215, 0.2681, 0.7892], ["N", "2i", 0.1829, 0.0531, 0.3048], ["N", "2i", 0.3215, 0.6053, 0.4239], ["Cl", "2i", 0.2119, 0.7854, 0.0264]], "relaxed_in": "r²SCAN+rVV10", "starting_structure": "a measured one from the Crystallography Open Database"}, "ground_state": {"method": "r²SCAN+rVV10", "program": "dft", "energy_above_hull_meV_per_atom": 191, "band_gap_eV": 3.59, "magnetic_order": "none"}, "notes_on_the_results": {"notes": ["Spin–orbit coupling doesn't change the gap in r²SCAN on this structure, and so is taken not to change HSE06's.", "The remaining notes are on the crystal's structure and ground state.", "Its volume ends 5% smaller than in the measured structure from which it began. The calculation leaves out thermal and zero-point expansion."]}, "run_times": {"this_property": ["HSE06 single point with band energies (70 atoms, 12 k-points, bands at 6 k-points): 40 s on 32 vCPUs (Intel Xeon).", "r²SCAN single point, 2 runs (70 atoms): 14 s (18 k-points) and 36 s (72 k-points) on 16 vCPUs (Intel Xeon).", "r²SCAN single point with band energies, 3 runs (70 atoms, 18 k-points): from 18 s (bands at 30 k-points) to 32 s (bands at 78 k-points) on 16 vCPUs (Intel Xeon), summing to 68 s.", "r²SCAN+SOC single point with band energies (70 atoms, 18 k-points, with a search for the band edges over many further k-points): 30 s on 16 vCPUs (Intel Xeon).", "Together these used 61 vCPU-minutes.", "Of these, the runs added for a study of the band edges with spin–orbit coupling (methods run: r²SCAN, r²SCAN+SOC) used 39 vCPU-minutes.", "A calculation may also rest on runs that weren't added for it."]}}